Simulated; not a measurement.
{"formula": "Gd(OH)2Cl", "space_group": "P2_1/m", "property": "magnetocrystalline anisotropy and orbital moments", "method": {"name": "r²SCAN with spin–orbit coupling, in the projected form, by second variation, and then self-consistently", "program": "dft", "known_error": "On insulators of Gd and Eu in our tests, the results that passed our checks missed the measured anisotropy by up to 0.4 meV for each such atom. r²SCAN has no unique form for spins that can tilt. On 60 random magnets with small cells, in the DFT code but with older PAW data and coarser k-meshes, the spin–orbit part in its multicollinear form, which we trust less, differed from the projected form's by a median of 21%, and had the other sign for 6."}, "notes": ["These values belong to the calculated collinear order, which may well not be the real one, and another order would have others.", "A half-filled f shell has next to no orbital moment, so its own anisotropy is small. In our tests on gadolinium and on compounds of it and of europium, the results that passed our checks missed the measured anisotropy by up to 0.4 meV for each such atom in insulators, in r²SCAN, and by up to 1.8 in metals, in PBEsol.", "The anisotropy is for 0 K, and includes the dipolar energy. We haven't tested the orbital moments against measurements.", "The remaining notes are on the crystal's structure and ground state.", "The gap in r²SCAN is typically 20 to 30% too narrow, by our tests.", "r²SCAN can choose the wrong magnetic order, or give one to a crystal that really has none."], "values": {"anisotropy_constant_MJ_per_m3": 0.18, "anisotropy_energy_meV_per_magnetic_atom": 0.082, "easy_axis": "[1 0.03 0.08]", "hard_axis": "[−0.08 1 −0.24]", "direction_is_clear_of_the_known_error": false, "orbital_moments_μB": {"spins along [1 0.03 0.08]": {"Gd": 0.014}, "spins along [0.30 0.67 1]": {"Gd": 0.014}}}, "structure": {"cell": {"a": 6.163, "b": 3.747, "c": 6.72, "beta": 110.95}, "sites": [["Gd", "2e", 0.1983, 0.25, 0.3741], ["O", "2e", 0.0652, 0.25, 0.6629], ["O", "2e", 0.6016, 0.25, 0.4158], ["H", "2e", 0.181, 0.25, 0.805], ["H", "2e", 0.6164, 0.25, 0.2775], ["Cl", "2e", 0.7435, 0.25, 0.9369]], "relaxed_in": "r²SCAN", "starting_structure": "a measured one from the Crystallography Open Database"}, "ground_state": {"method": "r²SCAN", "program": "dft", "energy_above_hull_meV_per_atom": 0, "magnetic_order": "antiferromagnetic"}, "notes_on_the_results": {"notes": ["In the calculated order, spins are opposed in all of the Gd–Gd pairs at 3.75 Å and in half at 3.91 Å. The real crystal's pattern can be another.", "Spin–orbit coupling is added to the collinear state by second variation, and then self-consistently. In r²SCAN the spin moments within atomic spheres are Gd ±6.89 μB. Without spin–orbit coupling, and on a rough k-mesh, the gap is about 4.6 eV. With the coupling, the narrowest in the self-consistent runs is 4.39 eV.", "The easiest direction comes out as [1 0.03 0.08]. Spins along [0.30 0.67 1] cost 0.082 meV per magnetic atom more, and along [−0.08 1 −0.24], the hardest, 0.236. The barrier between the first two is K = 0.181 MJ/m³. K is less than semilocal functionals can miss by for half-filled f shells, so which direction is easier isn't settled. The order has less symmetry than the crystal, and these directions are for one of its domains.", "In meV per magnetic atom, the energy along [0.30 0.67 1] less that along [1 0.03 0.08] is made of +0.084 from spin–orbit coupling in second variation, +0.002 from making it self-consistent and −0.004 from the dipolar fields between the atoms (without a sample's shape). Half the change in each element's spin–orbit energy is Gd +0.100, O −0.009, H +0.000, Cl +0.009. That splits what two elements cause together equally between them, and would add up to the first part if second order were exact.", "Orbital moments are means over a site's atoms, projected on orthogonalised (Löwdin) atomic orbitals, in second variation, and positive where parallel to the atom's spin.", "The dipolar part is summed over the spin density of the run without spin–orbit coupling. It leaves out each atom's field on itself, taking an atom to be all the points that lie nearest to it. With touching spheres as the atoms, it would be −0.005 meV per magnetic atom, in place of −0.004.", "In its projected form, r²SCAN sees the spin density only along the direction that is being tested, so a tilt of the spins away from that direction has no exchange field.", "The finest k-mesh has 256 points, with a smearing of 0.05 eV. The directions are compared by their free energies at that smearing. The PAW data and the cutoff, of 594 eV, are the defaults of the DFT code."]}, "run_times": {"this_property": ["r²SCAN single point (24 atoms, 32 k-points, spin-polarised): 14 s on 16 vCPUs (Intel Xeon).", "NumPy and SciPy, dipolar sum over the spin density: 10 s on 16 vCPUs (Intel Xeon).", "r²SCAN single point with force-theorem magnetic anisotropy, continued from the converged state, 2 runs (24 atoms, 32 k-points, spin-polarised): 51 s and 3.3 min (256-point k-mesh for the non-self-consistent bands) on 16 vCPUs (Intel Xeon).", "r²SCAN+SOC single point, 6 runs (24 atoms, 256 k-points, non-collinear): 5.9 to 6.9 min each on 16 vCPUs (Intel Xeon), summing to 37 min.", "Together these used 11 vCPU-hours."]}}